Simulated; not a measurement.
{"formula": "CaSc", "space_group": "P4/nmm", "property": "magnetic ground state among collinear orders", "method": {"name": "r²SCAN", "program": "dft", "known_error": "On metals with no moment on V to Ni or in an f shell in our tests, it told rightly whether a magnet has a net moment or is an antiferromagnet in 4 of 7, gave moments to 7 of 18 that have no magnetic order, and made weak magnets' moments several times too large. Its competing phases and elements may have used any of our builds. Put on one zero, their energies agreed within 0.13 meV per atom in nine of ten, but about one magnetic run in fifty ended in another state."}, "notes": ["The moments are spins alone, and a site's is that within a sphere whose radius is about 0.4 of its atom's shortest bond.", "r²SCAN can give a metal moments that are too large, or that the real one lacks, and can choose the wrong order."], "caution": "Some of these results are doubtful; see the notes after them.", "structure": {"origin_choice": 2, "cell": {"a": 3.701, "c": 9.6}, "sites": [["Ca", "2c", 0.25, 0.25, 0.1568], ["Sc", "2c", 0.25, 0.25, 0.5896]], "relaxed_in": "r²SCAN", "starting_structure": "a calculated one from the Alexandria database"}, "values": {"magnetic_order": "ferromagnetic", "kind_of_order_is_decided_in_this_method": true, "net_moment_μB_per_formula_unit": 0.46, "magnetisation_T": 0.081, "site_moments_μB": {"Sc": 0.25}, "spin_polarisation_at_fermi_level_percent": -52, "list_of_orders": [{"order": "parallel spins", "energy_meV_per_magnetic_atom": 0}, {"order": "spins opposed in none of the Sc–Sc pairs at 6.10 Å and all at 8.30 Å", "energy_meV_per_magnetic_atom": 11.1}, {"order": "spins opposed in half of the Sc–Sc pairs at 6.10 Å and all at 8.30 Å (0.2 μB on only half of the Sc)", "energy_meV_per_magnetic_atom": 14.1}, {"order": "no moments", "energy_meV_per_magnetic_atom": 31}]}, "ground_state": {"method": "r²SCAN", "program": "dft", "energy_above_hull_meV_per_atom": 132}, "notes_on_the_results": {"notes": ["By their coarse meshes of k-points, the list's energies can be several meV off.", "The polarisation is averaged over about 0.1 eV, and is negative since it favours the minority spin.", "This is the lowest state found from eight collinear starts. The list's distances and energies, per Sc, are from rougher runs with fewer k-points, on the structure relaxed from parallel spins. With the two compared states relaxed and with the full k-points, the best other state lies 12.5 meV per Sc higher."]}}